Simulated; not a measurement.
{"formula": "Hf2Ti4In2N", "space_group": "I4/mmm", "property": "electric field gradients and quadrupole couplings", "method": {"name": "r²SCAN", "program": "dft", "known_error": "In our tests on 74 crystals, none a known magnet or with a U, 83 quadrupole couplings lay typically 10% from the measured ones, but small ones can be far off, and in four salts with nearly degenerate d orbitals Fe's Mössbauer splittings were mostly 1.6 to 3 times too large."}, "notes": ["The gradients are for atoms at rest. Vzz is the tensor's principal value of largest size. A coupling is the size of eQVzz/h, for the isotope's tabulated quadrupole moment Q (Stone, IAEA, INDC(NDS)-0833, 2021).", "Spin–orbit coupling is left out, which can move the gradients at and beside Hf and In. In our tests it moved some heavy elements' by next to nothing, and Bi's in Bi₂Se₃ by over half.", "The gradients are those of the magnetic state, whose order, uneven filling of the orbitals or slight distortion can give a site a gradient or an asymmetry that the structure's symmetry forbids. Where it makes a site's atoms differ, the largest is given. An NQR line leaves out the hyperfine field of that order, which would split it.", "The remaining notes are on the crystal's structure and ground state.", "r²SCAN can give a metal moments that are too large, or that the real one lacks, and can choose the wrong order."], "caution": "Some of these results are doubtful; see the notes after them.", "values": {"sites": {"Hf": {"Vzz_1e21_V_per_m2": -29.7, "asymmetry": 0.07, "isotope": "177Hf", "quadrupole_coupling_size_MHz": 2420, "highest_NQR_line_MHz": 518}, "Ti": {"Vzz_1e21_V_per_m2": -7.96, "asymmetry": 0.05, "isotope": "49Ti", "quadrupole_coupling_size_MHz": 47.5, "highest_NQR_line_MHz": 10.2}, "In": {"Vzz_1e21_V_per_m2": -1.8, "asymmetry": 0.62, "Vzz_axis": "at 44° to its shortest bond (to Ti)", "isotope": "115In", "quadrupole_coupling_size_MHz": 33.6, "highest_NQR_line_MHz": 5.43}, "N": {"Vzz_1e21_V_per_m2": 0.22, "asymmetry": 0.51, "isotope": "14N", "quadrupole_coupling_size_MHz": 0.106, "highest_NQR_line_MHz": 0.093}}}, "structure": {"cell": {"a": 6.226, "c": 8.099}, "sites": [["Hf", "4e", 0, 0, 0.2771], ["Ti", "8h", 0.2405, 0.2405, 0], ["In", "4d", 0, 0.5, 0.25], ["N", "2a", 0, 0, 0]], "relaxed_in": "r²SCAN", "starting_structure": "a calculated one from the Alexandria database"}, "ground_state": {"method": "r²SCAN", "program": "dft", "energy_above_hull_meV_per_atom": 54, "magnetic_order": "antiferromagnetic"}, "notes_on_the_results": {"notes": ["By Löwdin's projections, In's p orbital along the axis of Vzz holds 0.95 electrons, and the two across it 0.93 each on average. These counts move charge from anions to cations, so they compare only between sites with like neighbours, and to about 0.03 electron. In our tests an imbalance of under 0.2 electron followed the gradient poorly.", "At Hf, Ti and N, a coarser mesh of k-points may change the gradient by up to a quarter, or by 0.04 × 10²¹ V/m² where it is small.", "The remaining notes are on the crystal's structure and ground state.", "In its magnetic order, a distortion strains the crystal by up to 1.1% and shifts atoms by up to 0.03 Å, which is averaged out in the structure that is given."]}, "run_times": {"this_property": ["r²SCAN single point with electric field gradients, 2 runs (18 atoms, spin-polarised): 1.7 min (288 k-points) and 3.8 min (720 k-points) on 16 vCPUs (AMD EPYC).", "r²SCAN single point (18 atoms, 300 k-points, spin-polarised): 2.3 min on 16 vCPUs (AMD EPYC).", "Together these used 2.1 vCPU-hours."]}}